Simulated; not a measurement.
{"formula": "VRh5Pt6", "space_group": "Immm", "property": "relaxed structure and formation energy", "method": {"name": "r²SCAN", "program": "dft", "known_error": "On magnetic metals in our tests, it missed measured formation enthalpies by 0.08 eV per atom and volumes by 2% on average. Its competing phases and elements may have used any of our builds. Put on one zero, their energies agreed within 0.13 meV per atom in nine of ten, but about one magnetic run in fifty ended in another state."}, "notes": ["A learned potential took the relaxation's first steps, and DFT finished it. No distortion of lower symmetry was looked for, except any that an order of spins or orbitals brings, so the crystal may be unstable against one.", "The values with spin–orbit coupling rest on a further run, with no atom moved and the spins started along c. All the others leave it out.", "The hull is built from a list of measured and predicted phases of these elements, in the same method. Most of those were relaxed by a learned potential and then loosely by DFT, which in a few left the potential's cell as it was.", "In our tests the cohesive energies of 22 transition metals missed by 0.4 eV per atom on average, and a compound carries its elements' errors in proportion.", "The states at the Fermi level are averaged over about 0.1 eV.", "A label such as Rh1 counts that element's sites, in the structure's order.", "The formation energy is relative to bcc V, fcc Rh and fcc Pt.", "Our list of phases has no other structure of this formula, so none was compared."], "caution": "Some of these results are doubtful; see the notes after them.", "values": {"formation_energy_eV_per_atom": -0.198, "energy_above_hull_meV_per_atom": 40, "cohesive_energy_eV_per_atom": 5.69, "band_gap_eV": 0.0, "states_at_fermi_level_per_eV_per_atom": 1.2, "unenhanced_sommerfeld_coefficient_mJ_per_K2_per_mol_of_atoms": 2.83, "density_g_per_cm3": 16.67, "volume_Å3_per_atom": 14.41, "magnetic_order": "ferrimagnetic", "kind_of_order_is_decided_in_this_method": false, "net_moment_μB_per_formula_unit": 0.54, "formation_energy_with_spin_orbit_eV_per_atom": -0.2, "band_gap_with_spin_orbit_eV": 0.0, "dimensions_of_bonding": 3, "is_polar": false, "nearest_neighbours_Å": {"Rh–Pt": 2.65, "Rh–Rh": 2.68, "V–Rh": 2.68}, "neighbours": {"V": "4 Rh at 2.68 Å and 8 Pt (4 at 2.69 and 4 at 2.71 Å) [cuboctahedron]", "Rh1": "4 Rh at 2.68 Å and 8 Pt (4 at 2.75 and 4 at 2.78 Å) [cuboctahedron]", "Rh2": "4 Rh (2 at 2.68 and 2 at 2.81 Å) and 8 Pt (2 at 2.74, 4 at 2.75 and 2 at 2.76 Å) [cuboctahedron]", "Rh3": "8 Pt (2 at 2.65, 4 at 2.71 and 2 at 2.81 Å), 2 V at 2.68 Å and 2 Rh at 2.81 Å [cuboctahedron]", "Pt1": "6 Rh (2 at 2.65, 2 at 2.74 and 2 at 2.78 Å), 2 V at 2.69 Å and 4 Pt at 2.72 Å [cuboctahedron]", "Pt2": "7 Rh at 2.71 to 2.81 Å, 1 V at 2.71 Å and 4 Pt (2 at 2.72 and 2 at 2.73 Å) [cuboctahedron]"}, "shortest_distances_of_other_pairs_Å": {"V–V": 3.85}, "lowest_mixture_of_other_formulas": [{"formula": "VRh4Pt4", "space_group": "I4/mmm", "share_of_atoms": 0.75, "formation_energy_eV_per_atom": -0.308, "structure_is_from": "our own calculations"}, {"formula": "RhPt2", "space_group": "Immm", "share_of_atoms": 0.25, "formation_energy_eV_per_atom": -0.028, "structure_is_from": "Alexandria"}], "energy_above_that_mixture_meV_per_atom": 40}, "structure": {"cell": {"a": 3.846, "b": 7.771, "c": 11.571}, "sites": [["V", "2a", 0, 0, 0], ["Rh", "2d", 0.5, 0, 0.5], ["Rh", "4i", 0, 0, 0.3384], ["Rh", "4j", 0.5, 0, 0.161], ["Pt", "4h", 0, 0.2577, 0.5], ["Pt", "8l", 0, 0.2463, 0.1663]], "relaxed_in": "r²SCAN", "before_relaxation": {"source": "a calculated one from the Alexandria database", "space_group": "Immm", "cell": {"a": 3.878, "b": 7.826, "c": 11.695}, "sites": [["V", "2a", 0, 0, 0], ["Rh", "2d", 0.5, 0, 0.5], ["Rh", "4i", 0, 0, 0.3379], ["Rh", "4j", 0.5, 0, 0.1614], ["Pt", "4h", 0, 0.2586, 0.5], ["Pt", "8l", 0, 0.2462, 0.1662]]}}, "notes_on_the_results": {"notes": ["The magnetic order is undecided, since the lowest states are too close to rank with confidence. DFT often gives a metal weak moments that the real one lacks, so this one's may not be real.", "Its states at the Fermi level have no value with spin–orbit coupling, since the ground state and the further runs with it and without it don't all have the same net moment, which may or may not be the coupling's doing.", "Spin–orbit coupling takes its largest spin moment from 0.44 to 0.22 μB."]}, "run_times": {"relaxation_and_ground_state": ["The learned potential PET-OMat, first guess at the structure, which DFT may not use (12 atoms): 11 s on 4 vCPUs (AMD EPYC).", "r²SCAN single point (12 atoms, 48 k-points, spin-polarised): 49 s on 4 vCPUs (AMD EPYC).", "r²SCAN single point, 6 runs (24 atoms, spin-polarised, light settings): from 2.6 min (150 k-points) to 11 min (192 k-points) on 16 vCPUs (AMD EPYC), summing to 28 min.", "r²SCAN relaxation, 2 runs (12 atoms, 288 k-points, spin-polarised, 5 steps): 21 to 26 s each on 16 vCPUs (AMD EPYC).", "r²SCAN single point (12 atoms, 288 k-points, light settings): 16 s on 4 vCPUs (AMD EPYC).", "r²SCAN single point, 6 runs (12 atoms): from 13 s (540 k-points) to 26 s (540 k-points, spin-polarised) on 16 vCPUs (AMD EPYC), summing to 1.7 min.", "r²SCAN single point with band energies (12 atoms, 540 k-points, bands at 192 k-points, spin-polarised): 41 s on 16 vCPUs (AMD EPYC).", "r²SCAN single point with density of states (12 atoms, 135 k-points, 1,080-point k-mesh for the density of states, spin-polarised): 23 s on 16 vCPUs (AMD EPYC).", "r²SCAN+SOC single point with density of states (12 atoms, 135 k-points, 1,080-point k-mesh for the density of states): 79 s on 16 vCPUs (AMD EPYC).", "Together these used 8.7 vCPU-hours."]}}